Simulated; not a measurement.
{"property": "capture of carriers at a defect's level", "host": "silicon", "formula": "Si", "space_group": "Fd-3m", "defect": "Sb on a site of Si next to an interstitial Si", "symbol": "Sb_Si–Si_i", "level": "(0/-1)", "series": ["Capture at the levels of Sb_Si–Si_i in silicon", "Capture at the (0/-1) level of Sb_Si in silicon, alone and with a neighbouring defect", "Capture at the (0/-1) level of Si_i in silicon, alone and with a neighbouring defect"], "method": "Every value is calculated by DFT, and not measured, in our plane-wave PAW DFT code. Each is under its method's name: the screened hybrid HSE06; DD-r²SCAN, which is r²SCAN with a share of 1/ε∞ = 0.089 of unscreened exact exchange; the middle-range hybrid HISS; or plain r²SCAN, whose gap is too narrow. The cell has 216 sites, on r²SCAN's lattice, with a shifted 2×2×2 k-mesh and smooth cutoffs centred on 300 eV (HSE06, DD-r²SCAN, HISS and r²SCAN). Each charge's start came from a search of many sites, shapes and spins in r²SCAN and HSE06, on an earlier build. HSE06 relaxed those starts. To find two states that a downhill path joins, one charge's structure is then given the other charge and relaxed. Each method relaxed both states at those spins, and followed each along the line through the minima, with closed shells kept unpolarised. Lower electronic states were searched for at both minima's structures, and not at the other points. The points take a looser SCF tolerance than the default, which moved a test's energy by under 0.2 meV. Where the carrier leaves its orbital on the defect, the difference of the two curves is extended as a straight line. Levels have Kumagai and Oba's correction (Phys. Rev. B 89, 195205), and count from that method's own band edges. Cross-sections follow Alkauskas, Yan and Van de Walle (Phys. Rev. B 90, 075202), on each method's anharmonic curves. All take HSE06's electron–phonon coupling with the bands within 26 meV of the edge, uncorrected for the cell's charge, and a point charge's Sommerfeld factor at HSE06's harmonic mean mass. That analysis is by our own code. There is no spin–orbit coupling, dispersion term, vibrational entropy or narrowing of the gap by vibrations.", "lab_check": {"result": "This kind missed most of the marks that were set before it was compared with measurements. Only its levels passed. The figures are HSE06's, mostly for Si, Ge and GaN, and no gate oxide or silicon nitride was checked.", "levels": "Passed in HSE06 and DD-r²SCAN, and missed in the other two. 55 of 57 were found, and missed by 0.13 eV on average (10% of the gap), and by up to 0.67. DD-r²SCAN's missed by 0.13, HISS's by 0.18 and r²SCAN's by 0.28. Differences within a host missed by 0.14 eV, which is 90% of their mean size, though those over 0.2 eV had the right sign in 93% of pairs. The only three in oxides (Ga₂O₃ and ZnO) were all about 0.4 eV too shallow (34 to 71% of their depth). HSE06's gaps of GaN and AlN are 8% too narrow, and the other hybrids' 5 to 16% too wide. Oxides' gaps may be further off.", "relaxation_energies": "Missed. 20 were too large by 0.17 eV on average (53% of the measured mean), as an offset and not a factor, and the other hybrids' were larger still. In GaN about 0.07 eV of that comes from how the measured ones are defined. Changes within a host were good to 28%, and those over 0.1 eV had the right sign in 96% of pairs. Ten phonon energies were 37% too low, largely as they leave out the ions beyond the cell.", "light": "Missed. All 16 energies were too low, by 0.45 eV on average (17%; DD-r²SCAN's missed by 12% and HISS's by 11%) and by up to 1.3 in ZnO, though changes over 0.2 eV within a host all had the right sign. Ten widths in GaN were within 11% on average, but their order was unreliable.", "cross_sections": "Missed badly. 30 of 44 got a value. The 16 that release under three times their relaxation energy were off by a median factor of 10, and by up to 10⁵. The other 14 were off by a median factor of about 6,000, and by up to 10¹⁰ or more, nearly all too low, as were all 7 at attractive centres.", "barriers": "Missed. The cross-sections' own had a value for only 11, which missed by 0.02 eV on average, or as much as their size. Of the 16 classical barriers on the curves, 8 were under 0.1 eV, and the rest were 0.12 to 2.3 eV. So a high barrier or a small cross-section here doesn't show that the real capture is slow."}, "known_error": "A random sample, of 69 levels of 25 defects, was repeated in HSE06 in a cell about twice as large, at one k-point. In gaps over 2 eV the levels moved by 0.3% of the gap on average, the relaxation energies by 1.5% of their mean and the barriers by 5% of theirs. In narrower gaps those were 1.3%, 7% and 27%, the last mostly in a few cases. Cross-sections typically moved under twofold, but at worst by over 10⁵ (in Ge). By the later, fuller set of those repeats, about one in nine distances between the minima, and one in seven Huang–Rhys factors, moved by 10% or more. Searching 26 crossings in all coordinates changed their barriers by about 20% of their mean, and lowered 5 by over 0.1 eV. In a small cell, VASP's HSE06 repeated 172 sums of the two relaxation energies to 0.3% of their mean in the wider gaps, and to 0.5% in the narrower. In one more it ended in another electronic state, and was 55% higher. A barrier that rests on an extended curve is rough. Searching 61 defects again, with three times the random moves, found a lower state at 7 of their 183 stable charges (4%).", "definitions": "Q is the mass-weighted distance along the straight line from the higher charge's minimum (x = 0) to the lower's (x = 1). A charge's relaxation energy is its energy at the other's structure above its own minimum. Its phonon energy is from the cell's curvature along Q about that minimum, and its Huang–Rhys factor counts the phonons in its relaxation. A barrier on the curves is the least classical energy at which the two states meet, with the carrier at its band's edge. Tunnelling or a crossing off the line can make a real activation energy far lower, and a repulsive centre's field adds to it. Marcus's is (released − λ)²/4λ, for the mean relaxation energy λ, where the two are within twofold. A capture is inverted if it releases more than the final charge's relaxation energy. Light's energies are vertical ones, between the level and that band's edge. They're given where they lie in the gap and both charges keep the carrier on the defect, and don't show that it glows. A width is at half height, for a Gaussian. It takes one vibration along the line for all those in the cell, and so is narrower than they would give wherever soft and stiff ones both take part. A cross-section is for direct capture by many phonons alone, into one final structure, and is the coefficient over √(3kT/m), with the density-of-states mass. It leaves out capture through excited or hydrogen-like states, other vibrations, Auger capture and light, so a real one can be far larger. The carrier is taken to be in its band, though many oxides trap holes by themselves. A host's atom between the sites, with an empty site beside it, has sometimes just swung aside by about 1 Å, with its bonds whole. A small v is a vacancy.", "notes_with_values_in_HSE06_unless_they_name_another_method": ["Some of these results are doubtful; see the notes after them."], "band_gap_eV": {"HSE06": 1.14, "DD-r²SCAN": 1.15, "HISS": 1.42, "r²SCAN": 0.77}, "level_above_valence_band_eV": {"HSE06": 0.83, "DD-r²SCAN": 0.81, "HISS": 1.06, "r²SCAN": 0.57}, "distance_between_the_minima_u½Å": {"HSE06": 0.97, "DD-r²SCAN": 1.01, "HISS": 1.02, "r²SCAN": 0.94}, "longest_move_of_an_atom_Å": {"HSE06": 0.07, "DD-r²SCAN": 0.07, "HISS": 0.07, "r²SCAN": 0.06}, "states": [{"charge": 0, "net_spin_μB": 1, "structure_in_HSE06": "One Si lies between the sites, with 3 Si at 2.30 to 2.34 Å and 1 Sb at 2.45 Å. One Sb lies between the sites, with 5 Si at 2.45 to 3.04 Å. One Si lies between the sites, with 4 Si at 2.28 to 2.44 Å. A 4-fold site of Si is empty, 1.19 Å from the Si, 1.47 Å from the Sb and 3.62 Å from the Si. A 4-fold site of Si is empty, 2.58 Å from the Si, 1.76 Å from the Sb and 1.32 Å from the Si. The two empty sites are 2.36 Å apart. Of the host's other atoms, these have drawn apart: Si–Si from 2.36 to 3.43 Å.", "relaxation_energy_eV": {"HSE06": 0.04, "DD-r²SCAN": 0.04, "HISS": 0.05, "r²SCAN": 0.03}, "phonon_energy_meV": {"HSE06": 19, "DD-r²SCAN": 18, "HISS": 20, "r²SCAN": 18}, "Huang_Rhys_factor": {"HSE06": 2.1, "DD-r²SCAN": 2.2, "HISS": 2.4, "r²SCAN": 1.9}}, {"charge": -1, "net_spin_μB": 0, "structure_in_HSE06": "One Si lies between the sites, with 3 Si at 2.29 to 2.34 Å and 1 Sb at 2.43 Å. One Sb lies between the sites, with 5 Si at 2.43 to 3.04 Å. One Si lies between the sites, with 4 Si at 2.27 to 2.34 Å. One Si lies between the sites, with 4 Si at 2.27 to 2.44 Å. A 4-fold site of Si is empty, 1.18 Å from the Si, 1.46 Å from the Sb and 3.11 Å from the Si. A 4-fold site of Si is empty, 2.58 Å from the Si, 1.72 Å from the Sb and 2.27 Å from the Si. A 4-fold site of Si is empty, 3.25 Å from the Si, 3.92 Å from the Sb and 1.00 Å from the Si.", "relaxation_energy_eV": {"HSE06": 0.04, "DD-r²SCAN": 0.04, "HISS": 0.05, "r²SCAN": 0.03}, "phonon_energy_meV": {"HSE06": 19, "DD-r²SCAN": 19, "HISS": 19, "r²SCAN": 18}, "Huang_Rhys_factor": {"HSE06": 2.1, "DD-r²SCAN": 2.2, "HISS": 2.4, "r²SCAN": 1.9}}], "electron_capture": {"reaction": "Sb_Si–Si_i(0) + e⁻ → Sb_Si–Si_i(-1)", "centre": "neutral", "energy_released_eV": {"HSE06": 0.31, "DD-r²SCAN": 0.34, "HISS": 0.36, "r²SCAN": 0.21}, "barrier_on_the_curves_eV": {"HSE06": 0.88, "DD-r²SCAN": 1.27, "HISS": 1.2, "r²SCAN": 0.29}, "Marcus's_barrier_eV": {"HSE06": 0.46, "DD-r²SCAN": 0.55, "HISS": 0.53, "r²SCAN": 0.21}, "emitted_light_eV": {"HSE06": 0.27, "DD-r²SCAN": 0.3, "HISS": 0.31, "r²SCAN": 0.17}, "its_width_at_0_K_eV": {"HSE06": 0.06, "DD-r²SCAN": 0.06, "HISS": 0.07, "r²SCAN": 0.06}, "absorbed_light_that_frees_the_carrier_eV": {"HSE06": 0.35, "DD-r²SCAN": 0.38, "HISS": 0.4, "r²SCAN": 0.24}, "doubts_on_the_cross_section": "In HSE06 the capture releases over three times its relaxation energy, where one vibration gives far too little, and other routes usually take over.", "direct_multiphonon_cross_section_at_300_K_cm²": {"HSE06": 1.4e-20, "DD-r²SCAN": 9.6e-22, "HISS": 7.8e-22, "r²SCAN": 2.1e-17}, "its_range_among_the_hybrids_in_decades": 1.3, "in_HSE06": {"coupling_eV_per_u½Å": 0.012, "coupling_taken_at": "Sb_Si–Si_i(-1)", "Sommerfeld_factor_at_300_K": 1.0, "coefficient_at_300_K_cm³_per_s": 2.9e-13, "cross_section_cm²": {"150 K": 4.3e-22, "450 K": 1.5e-19}, "its_activation_energy_near_300_K_eV": 0.15}}, "hole_capture": {"reaction": "Sb_Si–Si_i(-1) + h⁺ → Sb_Si–Si_i(0)", "centre": "attractive", "energy_released_eV": {"HSE06": 0.83, "DD-r²SCAN": 0.81, "HISS": 1.06, "r²SCAN": 0.57}, "barrier_rests_on_an_extended_curve_in": "HSE06 and r²SCAN", "barrier_on_the_curves_eV": {"HSE06": "over 2.5", "DD-r²SCAN": "not found, as the level stops moving", "HISS": "not found, as the level stops moving", "r²SCAN": "over 2.5"}, "Marcus's_barrier_eV": {"HSE06": "over 2.5", "DD-r²SCAN": "over 2.5", "HISS": "over 2.5", "r²SCAN": 2.08}, "emitted_light_eV": {"HSE06": 0.79, "DD-r²SCAN": 0.77, "HISS": 1.01, "r²SCAN": 0.53}, "its_width_at_0_K_eV": {"HSE06": 0.07, "DD-r²SCAN": 0.06, "HISS": 0.07, "r²SCAN": 0.06}, "absorbed_light_that_frees_the_carrier_eV": {"HSE06": 0.87, "DD-r²SCAN": 0.85, "HISS": 1.11, "r²SCAN": 0.6}, "doubts_on_the_cross_section": "In HSE06 the capture releases over three times its relaxation energy, where one vibration gives far too little, and other routes usually take over. An attractive centre often captures much faster through its hydrogen-like states.", "direct_multiphonon_cross_section_at_300_K_cm²": {"HSE06": "under 1e-24", "r²SCAN": "under 1e-24"}, "in_HSE06": {"coupling_eV_per_u½Å": 0.0036, "coupling_taken_at": "Sb_Si–Si_i(0)", "Sommerfeld_factor_at_300_K": 6.9}}, "agreement_between_methods": {"the_level_lies": {"in the gap's upper half": "HSE06, DD-r²SCAN, HISS and r²SCAN"}, "the_lower_barrier_on_the_curves_is": {"the electron's": "HSE06 and r²SCAN"}, "the_electron's_capture_is": {"inverted": "HSE06, DD-r²SCAN, HISS and r²SCAN"}, "the_hole's_capture_is": {"inverted": "HSE06, DD-r²SCAN, HISS and r²SCAN"}, "range_of_λ_among_the_hybrids_as_percent_of_its_mean": 14}, "atoms_in_HSE06": {"orbital_that_takes_the_carrier": "By Löwdin's projections at x = 0.5 and one k-point, which can make like atoms differ, it has 41% on Sb1 (mostly p) and 8% on Si1 (mostly p), and 9% on the half of the atoms that is furthest from the defect.", "bonds_and_near_distances_that_change_most_Å_from_0_to_-1": ["Si7–Sb1 3.004 → 2.919", "Si6–Sb1 3.004 → 2.919", "Si8–Si1 2.429 → 2.405", "Si10–Si7 2.344 → 2.360", "Si2–Sb1 2.450 → 2.433", "Si11–Si6 2.344 → 2.361"], "columns": "atom | place at x = 0, in Å from the defect's middle | move to x = 1, in Å | moments at x = 0 and 1, in μB", "nearest_atoms": ["Si1 | -1.41 -0.97 -1.41 | -0.03 0.03 -0.03 | 0.06 0.00", "Si2 | 0.33 1.64 0.33 | 0.00 0.00 0.00 | 0.02 0.00", "Sb1 | 0.73 -0.74 0.73 | -0.02 0.01 -0.02 | 0.37 0.00", "Si3 | -1.30 1.31 -1.30 | 0.00 0.01 0.00 | 0.00 0.00", "Si4 | -0.63 2.32 2.31 | 0.00 0.02 -0.01 | 0.02 0.00", "Si5 | 2.31 2.32 -0.63 | -0.01 0.02 0.00 | 0.02 0.00", "Si6 | -1.98 -2.02 0.71 | 0.06 0.04 0.00 | 0.03 0.00", "Si7 | 0.71 -2.02 -1.99 | 0.00 0.04 0.06 | 0.03 0.00", "Si8 | -3.13 -0.94 -3.13 | -0.01 0.01 -0.01 | 0.00 0.00", "Si9 | 2.48 -0.86 2.48 | -0.02 0.00 -0.02 | 0.03 0.00", "Si10 | -0.50 -3.50 -3.34 | 0.02 0.02 0.03 | 0.03 0.00", "Si11 | -3.34 -3.50 -0.50 | 0.03 0.02 0.02 | 0.03 0.00"]}, "curves_in_HSE06": {"columns": "x | Q in u½Å | the cell's energy in eV above its own minimum, of Sb_Si–Si_i(0) | of Sb_Si–Si_i(-1). Brackets mark a point that the curve leaves out, as one charge's electrons are changing their state there or before it, and a dash one that wasn't obtained.", "points": ["-7.59 | -7.39 | 2.600 | 2.992", "-5.63 | -5.49 | 1.407 | 1.757", "-3.76 | -3.66 | 0.611 | 0.892", "-1.85 | -1.80 | 0.143 | 0.318", "0.00 | 0.00 | 0.000 | 0.040", "0.25 | 0.24 | 0.002 | 0.023", "0.50 | 0.49 | 0.010 | 0.010", "0.75 | 0.73 | 0.023 | 0.003", "1.00 | 0.97 | 0.040 | 0.000", "2.87 | 2.80 | 0.332 | 0.150", "4.68 | 4.56 | 0.921 | 0.641", "6.25 | 6.09 | 1.773 | 1.454", "7.69 | 7.49 | (2.987) | 2.664"]}, "host_crystal": {"primitive_cell_Å": ["0.0000 2.7221 -2.7221", "-2.7221 -2.7221 0.0000", "0.0000 2.7221 2.7221"], "supercell_matrix": [[-3, -6, -3], [-3, 0, 3], [-3, 0, -3]], "nearest_image_Å": 16.3, "means_over_directions_in_HSE06": {"optical_permittivity": 11.22, "static_permittivity": 11.2}, "masses_of_one_band_and_valley_in_HSE06": {"electron": {"density_of_states": 0.32, "harmonic_mean": 0.26}, "hole": {"density_of_states": 0.57, "harmonic_mean": 0.22}}}, "notes_on_the_results": {"notes_with_values_in_HSE06_unless_they_name_another_method": ["In Sb_Si–Si_i(0), Sb has left its site.", "In Sb_Si–Si_i(-1), Sb has left its site.", "In DD-r²SCAN and HISS the level stops moving along the line before it reaches the valence band. An excited state, which an extended curve may follow, or other motions could still take it there, so this doesn't show that holes are captured slowly."]}, "run_times": ["HSE06 relaxation and search for lower electronic states in our DFT code, 3 runs (217 atoms): 28 to 36 s each on one H100.", "HSE06 in our DFT code: both charges' relaxations, the points of both curves, and the searches for lower electronic states (217 atoms): 274 s on one H100.", "HSE06 relaxation of the perfect supercell, and band edges in the primitive cell, in our DFT code (216 atoms): 23 s on one H200.", "HSE06 electron–phonon couplings with the band edges in our DFT code (217 atoms): 208 s on one H100.", "DD-r²SCAN in our DFT code: both charges' relaxations, the points of both curves, and the searches for lower electronic states (217 atoms): 347 s on one H100.", "DD-r²SCAN relaxation of the perfect supercell, and band edges in the primitive cell, in our DFT code (216 atoms): 19 s on one H200.", "HISS in our DFT code: both charges' relaxations, the points of both curves, and the searches for lower electronic states (217 atoms): 348 s on one H100.", "HISS relaxation of the perfect supercell, and band edges in the primitive cell, in our DFT code (216 atoms): 29 s on one H100.", "r²SCAN in our DFT code: both charges' relaxations, the points of both curves, and the searches for lower electronic states (217 atoms): 2,184 s on 32 vCPUs (Intel Xeon 6975P-C).", "r²SCAN relaxation of the perfect supercell, and band edges in the primitive cell, in our DFT code (216 atoms): 36 s on 32 vCPUs (AMD EPYC)."]}